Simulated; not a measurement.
{"material": "Co(0001) on VB(111) (CrB structure)", "family": "metal films on ceramics with which they would react", "design": {"metal": "Co(0001)", "substrate": "VB(111)"}, "interface": "Co(0001) on VB(111) (CrB structure)", "metal_structure": "hcp", "model": "A clean film on a clean face, at 0 K. It is strained to a common cell with at least six of its atoms to a layer, and never to a smaller one or a multiple of that, even where the two lattices match, so it usually meets the face at many different sites. The work of adhesion is the work to part them, or twice the metal's surface energy if that is less. The contact angle follows from it by the Young–Dupré equation.", "method": "r²SCAN+rVV10 with PAW at 450 eV, in the DFT code. The learned potential PET-MAD searched for the face's reconstruction and the film's placing, and DFT relaxed the lowest that it found, with the ceramic's lower half held and the film's outer layers rigid. There is no dipole correction. Each material's crystal and surface energy, and an insulator's band edges, were calculated once beforehand, and aren't among this design's timed runs.", "check_against_measurements": {"summary": "This method failed its check. On 45 pairs that would react, changes in the work of adhesion were 1.3 J/m² from those of liquid drops, mostly read at second hand, where 0.45 was allowed and predicting none gives 0.94. Under half of the large changes had the right sign. The drops' works were divided by 0.78, for temperature. A real drop lies on the products of its reaction, while this film lies on the unreacted crystal. The angle was not scored, and the height and any barrier are unchecked.", "properties": {}}, "warnings": ["The pair was screened for reactions by a potential with no spin, which can miss this metal's."], "caution": "Some of these results are doubtful; see the notes after them.", "work_of_adhesion_J_per_m2": 4.86, "work_to_part_J_per_m2": 4.86, "work_to_part_before_sides_relax_J_per_m2": 5.5, "work_to_part_by_PET_MAD_J_per_m2": 5.53, "contact_angle_degrees": 25, "metal_surface_energy_J_per_m2": 2.55, "ceramic_surface_energy_mean_of_both_faces_J_per_m2": 3.82, "first_layer_above_highest_ceramic_atom_angstrom": 1.6, "first_layer_to_nearest_ceramic_atom": {"Co–B": {"least_angstrom": 2.05, "mean_angstrom": 2.21}, "Co–V": {"least_angstrom": 2.34, "mean_angstrom": 2.53}}, "in_the_top_angstrom_of_a_cell_of_the_bare_face": "2 B and 2 V", "area_angstrom2": 35.0, "film_principal_strains": [-0.0092, -0.0417], "angle_as_laid_between_film_shortest_in_plane_bond_and_face_shortest_repeat_degrees": 29.1, "k_mesh": [6, 3, 1], "crystals": ["VB is indexed in Cmcm, with a = 3.025 Å, b = 7.993 Å, c = 2.954 Å, as DFT relaxed it. It started from the Crystallography Open Database's entry 2107291, which PET-MAD relaxed first."], "structure_relaxed_by_PET_MAD": {"cell_angstrom": [[1.071, 4.091, 0.0], [-7.476, 4.091, 0.0], [0.0, 0.0, 27.49]], "elements": ["B", "B", "V", "V", "V", "V", "B", "B", "B", "B", "V", "V", "V", "V", "B", "B", "B", "B", "V", "V", "V", "V", "B", "B", "B", "B", "V", "V", "V", "V", "B", "B", "B", "B", "V", "V", "V", "V", "B", "B", "Co", "Co", "Co", "Co", "Co", "Co", "Co", "Co", "Co", "Co", "Co", "Co", "Co", "Co", "Co", "Co", "Co", "Co", "Co", "Co", "Co", "Co", "Co", "Co", "Co", "Co", "Co", "Co"], "positions_angstrom": [[-3.172, 3.619, 5.5], [-6.375, 7.709, 5.5], [-0.024, 1.686, 5.672], [-3.226, 5.777, 5.672], [-1.021, 4.152, 6.098], [-5.295, 4.152, 6.098], [-2.204, 2.276, 6.079], [-5.407, 6.367, 6.079], [-2.054, 5.551, 7.49], [-6.327, 5.551, 7.49], [-3.235, 3.667, 7.68], [-6.438, 7.758, 7.68], [-1.03, 2.022, 8.067], [-4.232, 6.113, 8.067], [-1.128, 4.237, 8.267], [-5.402, 4.237, 8.267], [-2.066, 3.414, 9.541], [-5.269, 7.505, 9.541], [-2.166, 5.626, 9.714], [-6.439, 5.626, 9.714], [0.04, 3.977, 10.126], [-4.228, 3.987, 10.14], [-1.129, 2.096, 10.3], [-4.322, 6.194, 10.308], [-2.079, 1.275, 11.584], [-5.266, 5.381, 11.594], [-2.168, 3.485, 11.763], [-5.352, 7.582, 11.774], [0.031, 1.825, 12.185], [-3.165, 5.968, 12.239], [-0.079, 4.035, 12.324], [-4.336, 4.082, 12.363], [-1.008, 3.184, 13.634], [-5.248, 3.279, 13.707], [-2.13, 1.307, 13.815], [-5.352, 5.462, 13.839], [-3.125, 3.859, 14.162], [-6.38, 7.832, 14.09], [-0.054, 1.846, 14.408], [-3.168, 6.076, 14.501], [-2.536, 7.332, 16.228], [-1.946, 5.109, 16.055], [-0.198, 6.95, 15.712], [-4.738, 7.948, 15.811], [-3.16, 9.674, 16.088], [-7.084, 8.718, 16.047], [-5.366, 10.35, 16.045], [-3.495, 8.381, 18.059], [-2.878, 6.01, 18.096], [-1.16, 7.804, 18.026], [-5.763, 8.968, 17.995], [-5.153, 6.648, 18.015], [-0.584, 5.501, 18.033], [-6.381, 11.328, 17.983], [-2.508, 7.399, 19.987], [-1.899, 5.062, 19.987], [-0.22, 6.814, 19.987], [-4.797, 7.983, 19.987], [-3.118, 9.736, 19.987], [-7.086, 8.568, 19.987], [-5.407, 10.321, 19.987], [-3.474, 8.373, 21.99], [-2.865, 6.035, 21.99], [-1.186, 7.788, 21.99], [-5.764, 8.957, 21.99], [-5.154, 6.62, 21.99], [-0.576, 5.451, 21.99], [-6.373, 11.295, 21.99]]}, "structure_relaxed_by_DFT": {"cell_angstrom": [[1.071, 4.091, 0.0], [-7.476, 4.091, 0.0], [0.0, 0.0, 27.49]], "elements": ["B", "B", "V", "V", "V", "V", "B", "B", "B", "B", "V", "V", "V", "V", "B", "B", "B", "B", "V", "V", "V", "V", "B", "B", "B", "B", "V", "V", "V", "V", "B", "B", "B", "B", "V", "V", "V", "V", "B", "B", "Co", "Co", "Co", "Co", "Co", "Co", "Co", "Co", "Co", "Co", "Co", "Co", "Co", "Co", "Co", "Co", "Co", "Co", "Co", "Co", "Co", "Co", "Co", "Co", "Co", "Co", "Co", "Co"], "positions_angstrom": [[-3.172, 3.619, 5.5], [-6.375, 7.709, 5.5], [-0.024, 1.686, 5.672], [-3.226, 5.777, 5.672], [-1.021, 4.152, 6.098], [-5.295, 4.152, 6.098], [-2.204, 2.276, 6.079], [-5.407, 6.367, 6.079], [-2.054, 5.551, 7.49], [-6.327, 5.551, 7.49], [-3.235, 3.667, 7.68], [-6.438, 7.758, 7.68], [-1.03, 2.022, 8.067], [-4.232, 6.113, 8.067], [-1.128, 4.237, 8.267], [-5.402, 4.237, 8.267], [-2.066, 3.414, 9.541], [-5.269, 7.505, 9.541], [-2.166, 5.626, 9.714], [-6.439, 5.626, 9.714], [0.04, 3.981, 10.12], [-4.228, 3.991, 10.136], [-1.132, 2.1, 10.301], [-4.324, 6.197, 10.307], [-2.075, 1.276, 11.581], [-5.265, 5.383, 11.588], [-2.169, 3.488, 11.761], [-5.358, 7.586, 11.764], [0.038, 1.831, 12.166], [-3.159, 5.967, 12.216], [-0.076, 4.041, 12.315], [-4.332, 4.084, 12.351], [-1.003, 3.192, 13.627], [-5.245, 3.278, 13.682], [-2.141, 1.314, 13.788], [-5.342, 5.479, 13.805], [-3.135, 3.87, 14.176], [-6.376, 7.848, 14.098], [-0.019, 1.85, 14.381], [-3.182, 6.082, 14.492], [-2.394, 7.248, 16.376], [-1.845, 5.077, 16.165], [-0.092, 6.992, 15.718], [-4.6, 7.827, 15.781], [-3.06, 9.578, 16.248], [-6.993, 8.717, 16.203], [-5.298, 10.309, 16.152], [-3.419, 8.363, 18.204], [-2.82, 6.016, 18.291], [-1.071, 7.825, 18.177], [-5.658, 8.976, 18.134], [-5.077, 6.66, 18.128], [-0.504, 5.536, 18.153], [-6.296, 11.338, 18.1], [-2.438, 7.376, 20.25], [-1.829, 5.038, 20.25], [-0.149, 6.791, 20.25], [-4.727, 7.96, 20.25], [-3.047, 9.713, 20.25], [-7.016, 8.544, 20.25], [-5.336, 10.298, 20.25], [-3.404, 8.35, 22.253], [-2.795, 6.012, 22.253], [-1.115, 7.765, 22.253], [-5.693, 8.934, 22.253], [-5.084, 6.597, 22.253], [-0.506, 5.428, 22.253], [-6.302, 11.272, 22.253]]}, "notes_on_the_results": {"known_limit": "The work to part is the strained film's, while the metal's surface energy is the unstrained one. The contact angle, the cap on the work of adhesion and any interface energy therefore mix the two, and may be biased where the strain changes the film's area by over 5%, as it does in this cell. The size of that bias wasn't calculated. ", "warnings": ["By PET-MAD's energies of known phases, these two would react, by 0.14 eV an atom. This is their contact before any new phase has grown."]}, "run_times": ["search of a film's placings with PET-MAD (68 atoms): 51 s on 16 vCPUs (AMD EPYC).", "r²SCAN+rVV10 relaxation of a slab, 5 runs (28 to 68 atoms): 29 to 603 s each on 16 vCPUs (AMD EPYC)."]}